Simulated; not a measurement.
{"formula": "ScFeCo2Sb2", "space_group": "Pmn2_1", "property": "plasma frequency and Fermi velocity", "method": {"name": "r²SCAN", "program": "The DFT code and BoltzTraP2 26.3.1", "known_error": "In our tests on 28 metals, its plasma frequencies missed the measured ones by 13% in the median and were mostly too high, most of all in the magnets Fe and FeSn, at 1.7 and 2.6 times the measured."}, "notes": ["BoltzTraP2 interpolated the bands from 1176 irreducible k-points. The sums over the Fermi surface are at 300 K, without spin–orbit coupling. The plasma frequency is Drude's, unscreened. All electrons are taken to have one mean free path λ, which isn't calculated. Correlations that make electrons heavier are left out.", "These are the figures of the magnetic order that is given, and can change much with that order.", "The remaining notes are on the crystal's structure and ground state.", "r²SCAN puts the magnetic metals Cr, Fe and Co too low in energy beside many of their compounds, so one that has been made can seem unstable, most of all where that element is among its competing phases.", "r²SCAN can give a metal moments that are too large, or that the real one lacks, and can choose the wrong order."], "values": {"plasma_frequency_eV": 2.14, "rms_fermi_velocity_1e5_m_per_s": 3.44, "resistivity_times_mean_free_path_1e-16_ohm_m2": 41.3, "lowest_plasma_frequency_eV": 0.84, "highest_plasma_frequency_eV": 2.58, "resistivity_times_mean_free_path_along_best_axis_1e-16_ohm_m2": 29.7, "resistivity_times_mean_free_path_along_worst_axis_1e-16_ohm_m2": 166, "spin_polarisation_of_current_percent": 100}, "structure": {"cell": {"a": 4.205, "b": 8.298, "c": 5.937}, "sites": [["Sc", "2a", 0, 0.121, 0], ["Fe", "2a", 0, 0.6185, 0.0116], ["Co", "2a", 0, 0.3894, 0.2674], ["Co", "2a", 0, 0.8574, 0.2461], ["Sb", "2a", 0, 0.1323, 0.4997], ["Sb", "2a", 0, 0.6249, 0.5237]], "relaxed_in": "r²SCAN", "starting_structure": "a calculated one from the Open Quantum Materials Database"}, "ground_state": {"method": "r²SCAN", "program": "dft", "energy_above_hull_meV_per_atom": 165, "magnetic_order": "ferrimagnetic"}, "notes_on_the_results": {"notes": ["The plasma frequency is 2.58 eV along c, 2.53 along a and 0.84 along b, with a root mean square of 2.14.", "The resistivity times λ is 29.7 × 10⁻¹⁶ Ω m² along a, 30.3 along c and 166 along b, with a harmonic mean of 41.3.", "The mean plasma frequency is 2.14 eV for the majority spin and 0.06 eV for the minority spin, which add in squares. In these sums the two spins have 0.25 and 0.00 states per eV and atom. With one relaxation time, the current's spin polarisation is 100%, in favour of the majority spin."]}, "run_times": {"this_property": ["r²SCAN single point with band energies, 9 runs (12 atoms, 432 k-points, spin-polarised): from 33 s (bands at 80 k-points) to 3.3 min (bands at 320 k-points) on 16 vCPUs, summing to 17 min.", "BoltzTraP2, band interpolation and Boltzmann transport, 4 runs (12 atoms, 14 bands): from 4 s (80 irreducible k-points) to 10 s (1,176 irreducible k-points) on 4 vCPUs (AMD EPYC), summing to 24 s.", "Together these used 4.5 vCPU-hours."]}}